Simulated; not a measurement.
{"formula": "CaSi7N10", "space_group": "Pc", "property": "piezoelectric response", "method": {"name": "r²SCAN, from the Berry phases and stresses of strained cells, the Born charges and the vibrations at Γ, at 0 K", "program": "dft", "known_error": "In our tests of r²SCAN on three crystals like wurtzite, d₃₃ was 2 to 20% from the measured one, and a soft crystal's coefficients, or those whose electrons' and atoms' parts largely cancel, can be much further off."}, "notes": ["The coefficients are the independent ones of one domain, in Voigt's notation, with x along a and y in the plane of a and b. e is for a held strain, and d for a free crystal. Both change sign in the inverted crystal.", "The remaining notes are on the crystal's structure and ground state.", "The gap in r²SCAN is typically 20 to 30% too narrow, by our tests."], "values": {"largest_longitudinal_e_C_per_m2": 1.55, "largest_longitudinal_d_pC_per_N": 9.6, "largest_shear_d_pC_per_N": 25.6, "size_of_hydrostatic_d_pC_per_N": 4.5, "largest_longitudinal_g_mV_m_per_N": 71.2, "largest_thickness_coupling_k2_percent": 7.6, "largest_shear_thickness_coupling_k2_percent": 10.5, "largest_clamped_film_e31f_C_per_m2": 2.46, "largest_harvesting_figure_GPa": 32.2, "e_C_per_m2": {"e11": -0.1, "e12": 0.24, "e13": 0.25, "e15": 0.31, "e24": -0.1, "e26": 0.15, "e31": 2.24, "e32": -0.8, "e33": 0.01, "e35": 0.68}, "d_pC_per_N": {"d11": -1.0, "d12": 1.2, "d13": 1.0, "d15": 3.4, "d24": -0.9, "d26": 1.2, "d31": 15.0, "d32": -9.5, "d33": -1.2, "d35": 9.8}, "elastic_constants_GPa": {"C11": 266, "C12": 148, "C13": 86.0, "C22": 297, "C23": 71.8, "C33": 335, "C44": 92.4, "C55": 94.3, "C66": 112, "C15": -26.1, "C25": -12.2, "C35": -20.0, "C46": -9.0}}, "structure": {"cell": {"a": 6.811, "b": 6.754, "c": 9.602, "beta": 105.55}, "sites": [["Ca", "2a", -0.0026, 0.0087, -0.0032], ["Si", "2a", 0.0594, 0.3735, 0.3113], ["Si", "2a", 0.246, 0.369, 0.63], ["Si", "2a", 0.3701, 0.0238, 0.2949], ["Si", "2a", 0.4254, 0.371, 0.9337], ["Si", "2a", 0.5564, 0.0251, 0.6047], ["Si", "2a", 0.6133, 0.3791, 0.238], ["Si", "2a", 0.7995, 0.3963, 0.5471], ["N", "2a", 0.0244, 0.3765, 0.4896], ["N", "2a", 0.1563, 0.1502, 0.288], ["N", "2a", 0.2079, 0.4214, 0.7975], ["N", "2a", 0.3408, 0.1339, 0.6449], ["N", "2a", 0.413, 0.4613, 0.098], ["N", "2a", 0.4565, 0.1182, 0.95], ["N", "2a", 0.5868, 0.1298, 0.2555], ["N", "2a", 0.6231, 0.4979, 0.397], ["N", "2a", 0.7522, 0.1641, 0.5928], ["N", "2a", 0.8312, 0.4229, 0.1831]], "relaxed_in": "r²SCAN", "starting_structure": "a calculated one from the Materials Project"}, "ground_state": {"method": "r²SCAN", "program": "dft", "energy_above_hull_meV_per_atom": 54, "magnetic_order": "none"}, "notes_on_the_results": {"notes": ["The longitudinal e is largest in size along (x, y, z) = (0.73, 0.00, 0.68), at +1.55 C/m². Of that, +0.33 comes from the electrons with the atoms held, and +1.22 from the atoms' shifts, to which the vibration at 58 cm⁻¹ (85% Ca, by kinetic energy) gives +1.15.", "A plate's most nearly longitudinal thickness vibration has a coupling k² of up to 7.6%, with the plate's normal along (x, y, z) = (0.81, 0.00, 0.59). Along it, the static permittivity with the cell held is 13.1, and the stiffness against stretching is 233 GPa. A shear thickness vibration's k² is up to 10.5%, with the normal along (x, y, z) = (0.51, 0.51, 0.70). Its motion is along (x, y, z) = (0.73, −0.68, 0.00), with an e of 1.05 C/m² in size and a stiffness at zero field of 74.3 GPa. The static permittivity along that normal is 14.4.", "In a film that its substrate holds in the plane, the transverse coefficient e₃₁,f, which is the charge on its faces for a stretch in the plane, is up to 2.46 C/m² in size, with the film's normal along (x, y, z) = (−0.12, 0.00, 0.99). With that normal, e₃₁,f is +2.46 C/m² for a stretch along (x, y, z) = (0.99, 0.00, 0.12), against −0.73 for one across that. Of the +2.46, +0.34 comes from the electrons with the atoms held, and +2.12 from the atoms' shifts, to which the vibration at 58 cm⁻¹ (85% Ca, by kinetic energy) gives +2.45. The harvesting figure e₃₁,f²/ε is up to 32.2 GPa, with the normal along (x, y, z) = (−0.12, 0.34, 0.93), where e₃₁,f is 2.39 C/m² in size and the film's relative permittivity is 20.0.", "In size, the largest longitudinal d is 9.6 pC/N, along (x, y, z) = (0.74, 0.00, 0.67). The largest voltage coefficient g of a plate with electrodes on its faces, which is d over the free crystal's permittivity, both along its normal, is 71.2 mV m/N, along (x, y, z) = (0.84, 0.00, 0.54). The largest shear coefficient of any cut is 25.6 pC/N in size, with the field along (x, y, z) = (−0.17, 0.00, 0.98), and the shear in the plane normal to the field. The hydrostatic coefficient, which is the polarisation that an equal pressure on all sides gives, is 4.5 pC/N in size."]}, "run_times": {"this_property": ["r²SCAN DFPT Γ-point phonons, permittivity and Born charges with their ground state (36 atoms, 24 k-points, further k-points of its own for the field's response): 7 s on one H100 GPU.", "r²SCAN single point with Berry-phase polarisation, 9 runs (36 atoms, 48 k-points): 8 to 30 s each on 16 vCPUs, summing to 2.6 min.", "Together these used 41 vCPU-minutes and 7 s of an H100."]}}